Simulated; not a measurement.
{"formula": "Sc4ZrAl", "space_group": "Cmmm", "property": "altermagnetism and spin splitting", "method": {"name": "r²SCAN", "program": "dft", "known_error": "Its classing of a given order agreed with a second analysis for all 137 antiferromagnets in our tests, so it is as sure as the calculated order and structure."}, "notes": ["In the calculated order, spins are opposed in all of the Zr–Zr pairs at 4.38 Å and in none at 4.43 Å. The real crystal's pattern can be another."], "caution": "The crystal's structure or ground state is in some doubt; see the notes after the results.", "structure": {"cell": {"a": 4.432, "b": 13.926, "c": 4.378}, "sites": [["Sc", "4i", 0, 0.3386, 0], ["Sc", "4j", 0, 0.1549, 0.5], ["Zr", "2a", 0, 0, 0], ["Al", "2c", 0.5, 0, 0.5]], "relaxed_in": "r²SCAN", "starting_structure": "a calculated one from the Alexandria database"}, "values": {"is_altermagnet": false, "largest_spin_moment_within_a_sphere_μB": 0.32}, "ground_state": {"method": "r²SCAN", "program": "dft", "energy_above_hull_meV_per_atom": 67, "magnetic_order": "antiferromagnetic"}, "notes_on_the_results": {"notes": ["It isn't an altermagnet, since a translation takes one spin's atoms to the other's, which makes the two spins' bands the same at every k-point. None of the orders that were searched is one.", "The remaining notes are on the crystal's structure and ground state.", "Only some starts reach its moments, and DFT often gives such a metal moments that the real one lacks, so this one's may not be real."]}}